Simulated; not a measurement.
{"formula": "Tl2FeSnCl6", "space_group": "P-1", "property": "band gap", "method": {"name": "HSE06, without phonons or spin–orbit coupling, but for the values that name the coupling", "program": "dft", "known_error": "In our tests on 44 magnetic insulators of 3d metals, HSE06 missed the measured gap, mostly an edge of absorption, by 0.7 eV on average, and was usually too wide."}, "notes": ["Whether the gap is direct is judged in the zone of the magnetic cell, which is twice as large as the crystal's primitive cell and folds its bands.", "Excitations within a partly filled d shell can absorb light far below this gap.", "That is with the moments along c, and is only an estimate, since a magnet's band edges may be other states in the two methods.", "The remaining notes are on the crystal's structure and ground state.", "r²SCAN+U+rVV10 can choose the wrong magnetic order, or give one to a crystal that really has none.", "With a U, an order of the d orbitals can distort a crystal far more than it really does."], "structure": {"cell": {"a": 7.158, "b": 7.184, "c": 7.214, "alpha": 119.17, "beta": 90.97, "gamma": 117.66}, "sites": [["Tl", "2i", 0.2315, 0.4947, 0.7584], ["Fe", "1a", 0, 0, 0], ["Sn", "1f", 0.5, 0, 0.5], ["Cl", "2i", 0.166, 0.9825, 0.6955], ["Cl", "2i", 0.2101, 0.4755, 0.2007], ["Cl", "2i", 0.3133, 0.0415, 0.1904]], "relaxed_in": "r²SCAN+U+rVV10 (U = 2.5 eV on Fe)", "starting_structure": "a calculated one from the Alexandria database"}, "values": {"band_gap_eV": 3.4, "gap_type": "indirect", "least_direct_gap_eV": 3.5, "band_gap_with_spin_orbit_eV": 3.38, "sizes_of_the_largest_moments_within_atomic_spheres_μB": {"Fe": 3.58}}, "ground_state": {"method": "r²SCAN+U+rVV10", "program": "dft", "energy_above_hull_meV_per_atom": 45, "band_gap_eV": 2.67, "band_gap_with_spin_orbit_eV": 2.65, "magnetic_order": "antiferromagnetic"}, "notes_on_the_results": {"notes": ["The gap with spin–orbit coupling is HSE06's, less the 0.02 eV that the coupling takes from the gap in r²SCAN+U+rVV10 on this structure.", "The remaining notes are on the crystal's structure and ground state.", "The crystal's relaxation began in space group R-3 with 10 atoms in the primitive cell, and didn't keep that symmetry."]}, "run_times": {"this_property": ["HSE06 single point with band energies (20 atoms, 18 k-points, bands at 10 k-points, spin-polarised): 88 s on 32 vCPUs (Intel Xeon)."]}}